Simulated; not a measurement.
{"film": "amorphous In–Ga–Zn oxide (In:Ga:Zn = 1:3:2)", "defect": "one added H", "series": "Added H atoms in amorphous In–Ga–Zn oxide (In:Ga:Zn = 1:3:2), from site to site", "method": "Plane-wave PAW DFT in our DFT code, at the one k-point (¼, ¼, ¼) and at the film's own fixed lattice. r²SCAN found the structures, with the middle of a smooth cutoff at 330 eV in the searches and then at 540 eV. HSE06, DD-PBE0 and HISS are single points at those structures, at 510 eV. DD-PBE0 has 1/ε∞ = 0.294 of exact exchange, by the film's calculated ε∞, and HISS is a double range-separated hybrid. An even number of electrons was relaxed without spin, and then tested for a lower magnetic state in r²SCAN, but in the hybrids only at saddles with a narrow gap. \"HSE06, relaxed\" is no single point, but has each structure converged again in HSE06. At each charge DFT relaxed starting structures about the site, and for a full shell that stayed there a learned potential proposed more. The lowest form at the site was taken, which needn't be the lowest in the cell. Where hops were searched, it then settled, step by step, into any lower minimum that it reaches with its electrons kept, either over less than 0.2 eV or, if that minimum is no hop away, by a way no higher than its lowest hop. Values are for the settled form unless they say otherwise. H was searched throughout one sphere, of radius 3.5 Å about an O, so its forms lie at different places. At +1 it's a hydroxyl. At −1 it was searched as H⁻ on metal, and separately as a hydroxyl beside two electrons that metals trap within 4.2 Å of the H, and a level takes the lower of those in each method unless it says otherwise. That second search mostly began by drawing two metals together as the O between them made way. It had no learned potential, hops or settling, so how fast its form arises is unknown, and charge 0 wasn't started from it. A formation energy has the Fermi level at the conduction edge, counts O from ½O₂ and H from ½H₂ at rest, and has Kumagai and Oba's correction for a charge's images. A level (q/q′) is the Fermi level at which those charges tie. Levels are counted from the same method's conduction edge in the perfect cell, with its atoms at rest, so a negative one is in the gap and a positive one in the band. That edge is at Γ, from a 2×2×2 mesh. Electrons that spread over more than a quarter of the atoms are the band's, and give no value. Atoms' shares and charges, lengths and harmonic wavenumbers are r²SCAN's. A free energy adds the ideal gas and three modes for each atom that comes or goes, and no other change in the film's vibrations or edges. To see whether the glass itself had relaxed, each full shell's form was undone, with any missing O put back in the best of up to 25 holes. A form one hop away wasn't, and may include such a gain. It's the end of one of the lowest few hops, and others may end lower. In, Ga and Zn count as bonded to O within 2.65, 2.35 and 2.5 Å, and to H within 2.45, 2.2 and 2.25. A bond to O is broken or made if it passes that by 0.15 Å on both sides. Coordinates are in Å from the O, the vacant site, the H or the middle of two H.", "film's_making": "The film is modelled by 8 cubic, periodic and stoichiometric cells of 168 atoms, with no surface and no hydrogen of their own. A learned potential cooled each from a melt, at 10 K/ps from 1,900 to 700 K, at no pressure. r²SCAN relaxed the cells to zero pressure, though a cube keeps a shear stress of about 1 GPa, and aged them: it put a vacancy (neutral, and +2) or a proton at each O, or a hydride beside each metal atom, relaxed, undid that and relaxed again, and kept any form that was over 0.04 eV lower with no O–O or metal–metal bond. A wider search can still find lower ones. A sputtered or ALD film isn't made so, and its structure may differ.", "known_errors": "At 34 sites r²SCAN's search was repeated with twice the effort and another seed. Of their 60 forms, 49 kept their energy within 0.05 eV. Seven came out lower, by up to 0.4 eV (about 30% of r²SCAN's gap), and four higher, by up to 0.75. Forms in five compositions were relaxed again in cells eight times as large, in r²SCAN at the lower cutoff and with no new search. Some bare vacancies then gave their electrons to the band, and fell by 0.4 to 1.5 eV (30% of r²SCAN's gap or more), so the small cell can hold forms that a film wouldn't. They were all three neutral ones whose filled level lay within 0.3 eV of the conduction edge, three of 13 from there to 0.7, and seven of nine at +1 within 0.6, but none of 13 deeper forms. With electrons kept at the defect, 39 levels moved by 0.05 eV (root mean square; 4% of that gap), and 81 formation energies by 0.06, but 20 others, in which more than five atoms move over 0.5 Å, by 0.18 (15%). At the same structures, 16 r²SCAN levels differed in VASP by 0.04 eV, and 40 formation energies by 0.07 (root mean squares; 3 and 5% of the gap). From each method's conduction edge, 29 levels lay on average 0.57 eV higher in r²SCAN than in the RPA with G₀W₀'s edge, and 0.40 higher in HSE06 (19 and 14% of G₀W₀'s gap). DD-PBE0's and HISS's differed from the RPA's by 2 and 5% of it (root mean squares), though their gaps are 17% wider. Those tests were made before the hydroxyl was searched at −1. With about twice the starts its energy stayed within 0.05 eV at 17 of 24 sites, fell at six, by up to 0.3 eV (about 25% of r²SCAN's gap), and rose at one, by 0.4. A site then also starts from the whole cell's other minima, which lowered about one in eight, by a median of 0.3 eV and up to 1.2. Others may be missed by as much. In cells eight times as large, 20 forms with two electrons trapped beside one H were relaxed again too. Five of the nine whose filled level lay over r²SCAN's conduction edge or within 0.3 eV of it gave them to the band, but none of 11 deeper ones. With their electrons kept, their levels moved by 0.05 eV (root mean square; 3% of r²SCAN's gap). With the hydroxyl, 13 r²SCAN levels differed in VASP by 0.02 eV (2% of the gap), and 11 lay on average 0.57 eV over the RPA's, HSE06's 0.36 over, DD-PBE0's 0.04 under and HISS's 0.06 over (19, 12, 1 and 2% of G₀W₀'s gap). The correction for images puts its whole charge at the H, which by a model of two point charges lowers its level by about 0.02 eV.", "lab_check": "We found no measured thermodynamic level or formation energy of this defect in an amorphous film, so those and their trends with composition are unchecked. r²SCAN and HSE06 make H a shallow donor in crystalline ZnO, In₂O₃ and β-Ga₂O₃, as H or muonium is observed to be, while DD-PBE0 and HISS put its (+1/−1) level 0.3 eV under β-Ga₂O₃'s conduction edge. In dense amorphous InGaZnO₄ each method makes the lowest H⁺ stabler than the lowest H⁻ up to the conduction edge, in all eight cells, and in HSE06 no neutral atom was stable at any of 58 sites, as measured carriers and muons imply. A hydroxyl beside two trapped electrons, which was searched after that check, is stabler than the cell's lowest H⁺ at the edge in one of them in DD-PBE0 and HISS, and in none in r²SCAN or HSE06. With no bar set, H⁻'s filled level there (at the 50 or so sites where it stood out from the valence band) was on average 27% shallower in HSE06 than a measured state that grows with H but may be OH's, and 3 to 6% deeper in HISS and DD-PBE0. Five of hydrogen's harmonic wavenumbers in crystalline ZnO and In₂O₃ were 5.3% from measured ones in r²SCAN (root mean square, with the stretches' anharmonicity taken out), which just misses our bar of 5%. HSE06's gap of amorphous InGaZnO₄ is 21% under measured ones, and DD-PBE0's and HISS's are 8 to 9% over.", "cell": {"atoms": "In12 Ga36 Zn24 O96", "side_Å": 12.92, "film's_density_g/cm³": 5.48}, "site": "cell 4, site 157, an O that was chosen at random, apart from its cell's others", "cell's_gap_eV": {"r²SCAN": 1.77, "HSE06": 2.94, "DD-PBE0": 4.08, "HISS": 3.84, "HSE06, relaxed": 2.99}, "calculated_static_permittivity_in_the_correction": 11.3, "charges": [{"charge": "+1", "starting_structures": "54, of which 12 went to another place or bonding", "hydrogen_is": "a hydroxyl", "hydrogen": [{"nearest_O_Å": 0.97, "next_O_Å": 2.72, "between_those_O_Å": 2.82, "nearest_O's_metals": "Ga at 1.89 Å (4 O), Zn at 2.10 Å (4 O)", "Bader_charge_e": 0.59}], "from_the_chosen_site_Å": 2.61, "film's_change": {"furthest_move": "Zn by 0.52 Å", "move_over_0.5_Å": "1 Zn", "bonds_broken": "1 Ga–O and 1 Zn–O", "bonds_made": "1 Zn–O"}, "atoms_within_3.5_Å_xyz": "H 0.00 0.00 0.00; O 0.23 0.83 -0.44; Ga 1.36 0.29 -1.86; Zn -0.16 2.13 1.16; O 2.38 -0.94 -0.91; O -0.30 0.89 2.69; O -2.37 -0.80 1.46; O 1.89 -0.93 2.00; O -2.40 -1.30 -1.38; O 0.25 -0.69 -3.00; Ga 3.17 -0.51 0.75; Zn -2.10 2.14 -1.41; O 0.58 -3.28 -0.11; O -1.56 2.96 0.17; Zn 0.88 -2.72 1.80; Ga -1.60 -0.62 -2.92", "H's_wavenumbers_cm⁻¹": [3692, 1041, 526], "formation_energy_eV": {"r²SCAN": -0.45, "HSE06": -0.23, "DD-PBE0": 0.22, "HISS": 0.05, "HSE06, relaxed": -0.21}, "of_which_the_images'_correction_in_r²SCAN_eV": 0.11}, {"charge": "0", "searched_without": "any start from the hydroxyl beside trapped electrons, which with one electron may be a form too, and the lowest", "starting_structures": "2, of which 2 gave electrons to the conduction band", "no_form": "r²SCAN found none here, and the hybrids weren't tried."}, {"charge": "−1", "searched_as": "H⁻ on metal", "starting_structures": "45, of which 10 went to another place or bonding and 1 gave electrons to the conduction band", "hydrogen_is": "H on metal", "hydrogen": [{"nearest_O_Å": 2.574, "its_metals": "Zn at 1.66 Å (3 O), Zn at 1.67 Å (3 O)", "Bader_charge_e": -0.43}], "from_the_chosen_site_Å": 2.96, "film's_change": {"furthest_move": "Zn by 2.01 Å", "move_over_0.5_Å": "1 Zn, 5 O and 1 Ga", "bonds_broken": "1 Ga–O and 3 Zn–O", "bonds_made": "1 Ga–O and 1 Zn–O"}, "atoms_within_3.5_Å_xyz": "H 0.00 0.00 0.00; Zn 0.82 -0.57 1.33; Zn -1.08 -0.71 -1.05; O 0.29 -1.66 -1.94; O -0.82 -0.70 2.40; O 2.01 1.06 1.41; Ga -2.36 -0.53 1.49; O 2.22 0.90 -1.60; O -2.49 1.21 0.85; Ga 1.92 -0.88 -2.10; O -2.70 -1.43 -0.08; O -2.27 0.48 -2.03; O 0.06 2.96 -1.41; O 1.86 -2.23 1.71; Ga 3.12 1.38 -0.01; O -0.35 2.85 1.99", "H's_wavenumbers_cm⁻¹": [1707, 926, 622], "highest_filled_Kohn–Sham_level_with_over_8%_on_H,_where_near_or_over_the_valence_edge_eV": {"r²SCAN": -1.36, "HSE06": -2.41, "DD-PBE0": -3.53, "HISS": -3.27, "HSE06, relaxed": -2.41}, "formation_energy_eV": {"r²SCAN": 1.26, "HSE06": 1.18, "DD-PBE0": 0.73, "HISS": 0.88, "HSE06, relaxed": 1.15}, "of_which_the_images'_correction_in_r²SCAN_eV": 0.12}, {"charge": "−1", "searched_as": "a hydroxyl beside two trapped electrons", "starting_structures": "84, of which 17 gave electrons to the conduction band and 19 went to another place or bonding", "hydrogen_is": "a hydroxyl", "hydrogen": [{"nearest_O_Å": 0.983, "next_O_Å": 1.83, "between_those_O_Å": 2.75, "nearest_O's_metals": "Ga at 1.85 Å (4 O), Zn at 2.00 Å (3 O)", "Bader_charge_e": 0.62}], "trapped_electrons": {"of_the_highest_filled_level": "Ga with 3 O has 26% (and gains 0.76 e), Zn with 3 O has 21% (and gains 0.39 e)", "closest_of_those_metals": "Ga–Zn at 2.33 Å, against 3.03 in the perfect film"}, "from_the_chosen_site_Å": 3.26, "film's_change": {"furthest_move": "O by 1.61 Å", "move_over_0.5_Å": "1 O and 1 Zn", "bonds_broken": "1 Ga–O and 1 Zn–O"}, "atoms_within_3.5_Å_xyz": "H 0.00 0.00 0.00; O -0.67 0.07 -0.71; O 1.18 -0.87 1.09; Ga -0.75 1.56 -1.82; Zn -2.50 -0.34 0.00; Ga 2.62 -0.34 0.07; O 1.06 1.87 -1.98; In 0.44 -2.92 0.55; O 2.51 -0.55 -1.74; O -1.43 -2.84 -0.16; O 2.92 1.48 0.33; Zn 1.44 -0.30 3.01; O -2.52 -1.33 1.82; Ga 1.94 2.78 -0.59", "H's_wavenumbers_cm⁻¹": [3364, 1044, 731], "trapped_electrons'_Kohn–Sham_level_eV": {"r²SCAN": -0.44, "HSE06": -1.08, "DD-PBE0": -2.08, "HISS": -1.63, "HSE06, relaxed": -1.12}, "formation_energy_eV": {"r²SCAN": 0.88, "HSE06": 0.69, "DD-PBE0": 0.24, "HISS": 0.43, "HSE06, relaxed": 0.65}, "of_which_the_images'_correction_in_r²SCAN_eV": 0.12, "relaxed_at_+1,_in_r²SCAN_at_the_lower_cutoff": {"over_the_form_given_at_+1_eV": 1.03, "film's_furthest_atom_from_its_first_place_Å": 0.35}}], "level_(+1/−1)_from_the_conduction_edge_eV": {"r²SCAN": 0.66, "HSE06": 0.46, "DD-PBE0": 0.01, "HISS": 0.19, "HSE06, relaxed": 0.43}, "that_level_with_each_form_at_−1_eV": {"searched as H⁻ on metal": {"r²SCAN": 0.85, "HSE06": 0.71, "DD-PBE0": 0.25, "HISS": 0.41, "HSE06, relaxed": 0.68}, "searched as a hydroxyl beside two trapped electrons": {"r²SCAN": 0.66, "HSE06": 0.46, "DD-PBE0": 0.01, "HISS": 0.19, "HSE06, relaxed": 0.43}}, "stable_charge_at_the_conduction_edge,_before_any_hop": {"r²SCAN": "+1", "HSE06": "+1", "DD-PBE0": "+1", "HISS": "+1", "HSE06, relaxed": "+1"}, "those_methods_agree_on_it": true, "note_on_the_runs": "A run of rough relaxations has up to four, with the time of all and the steps of the longest.", "run_times": ["rough r²SCAN relaxations of a search, in our DFT code, 31 runs (168 to 169 atoms): 68 to 576 s each on 8 vCPUs (AMD EPYC, Intel Xeon).", "relaxations with a learned potential, and not DFT, 2 runs (169 atoms): 3 s each on one shared H100.", "r²SCAN relaxation and single point, in our DFT code, 4 runs (168 to 169 atoms): 204 to 273 s each on 8 vCPUs (AMD EPYC, Intel Xeon).", "single points in HSE06, DD-PBE0, HISS, with the search for lower states, in our DFT code, 3 runs (168 to 169 atoms): 45 to 49 s each on one H200.", "HSE06 relaxation and single point, in our DFT code, 3 runs (168 to 169 atoms): 21 to 23 s each on one H200.", "r²SCAN force constants by finite differences, in our DFT code, 3 runs (169 atoms): 235 to 701 s each on 8 vCPUs (AMD EPYC, Intel Xeon).", "the molecule H₂ in each method, in our DFT code (2 atoms): 68 s on one H200.", "rough r²SCAN relaxations of a search, in our DFT code, 24 runs (168 to 169 atoms): 174 to 2,590 s each on 4 vCPUs (AMD EPYC, Intel Xeon).", "single points in HSE06, DD-PBE0, HISS, with the search for lower states, in our DFT code (169 atoms): 57 s on one H100.", "HSE06 relaxation and single point, in our DFT code (169 atoms): 25 s on one H100.", "rough r²SCAN relaxations of a search, in our DFT code (168 atoms): 7 s on one H200.", "r²SCAN relaxation and single point, in our DFT code (168 atoms): 17 s on one H200.", "single points in r²SCAN, HSE06, DD-PBE0, HISS, with the search for lower states, in our DFT code (168 atoms): 129 s on one H200.", "single points in HSE06, with the search for lower states, in our DFT code (168 atoms): 38 s on one H200."]}